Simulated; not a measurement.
{"formula": "Sc2Ti2Sb2N", "space_group": "I4/mmm", "property": "plasma frequency and Fermi velocity", "method": {"name": "r²SCAN", "program": "The DFT code and BoltzTraP2 26.3.1", "known_error": "In our tests on 28 metals, its plasma frequencies missed the measured ones by 13% in the median and were mostly too high, most of all in the magnets Fe and FeSn, at 1.7 and 2.6 times the measured."}, "notes": ["BoltzTraP2 interpolated the bands from 614 irreducible k-points. The sums over the Fermi surface are at 300 K, without spin–orbit coupling, averaged over magnetic domains. The plasma frequency is Drude's, unscreened. All electrons are taken to have one mean free path λ, which isn't calculated. Correlations that make electrons heavier are left out.", "These are the figures of the magnetic order that is given, and can change much with that order.", "The remaining notes are on the crystal's structure and ground state.", "r²SCAN can give a metal moments that are too large, or that the real one lacks, and can choose the wrong order."], "caution": "The crystal's structure or ground state is in some doubt; see the notes after the results.", "structure": {"cell": {"a": 4.175, "c": 14.727}, "sites": [["Sc", "4e", 0, 0, 0.1569], ["Ti", "4c", 0, 0.5, 0], ["Sb", "4e", 0, 0, 0.3578], ["N", "2a", 0, 0, 0]], "relaxed_in": "r²SCAN", "starting_structure": "a calculated one from the Alexandria database"}, "values": {"plasma_frequency_eV": 2.42, "rms_fermi_velocity_1e5_m_per_s": 2.92, "resistivity_times_mean_free_path_1e-16_ohm_m2": 26.9, "lowest_plasma_frequency_eV": 1.81, "highest_plasma_frequency_eV": 2.67, "resistivity_times_mean_free_path_along_best_axis_1e-16_ohm_m2": 22.6, "resistivity_times_mean_free_path_along_worst_axis_1e-16_ohm_m2": 43.2}, "ground_state": {"method": "r²SCAN", "program": "dft", "energy_above_hull_meV_per_atom": 83, "magnetic_order": "antiferromagnetic"}, "notes_on_the_results": {"notes": ["The plasma frequency is 2.67 eV in the ab plane and 1.81 along c, with a root mean square of 2.42. On their own k-mesh, these sums have 0.48 states per eV and atom at the Fermi level.", "The resistivity times λ is 22.6 × 10⁻¹⁶ Ω m² in the ab plane and 43.2 along c, with a harmonic mean of 26.9.", "The remaining notes are on the crystal's structure and ground state.", "In its magnetic order, a distortion strains the crystal by up to 0.8% and shifts atoms by up to 0.02 Å, which is averaged out in the structure that is given."]}, "run_times": {"this_property": ["r²SCAN single point with band energies, 5 runs (14 atoms, 400 k-points, spin-polarised): from 44 s (bands at 82 k-points) to 2.5 min (bands at 614 k-points) on 16 vCPUs (AMD EPYC), summing to 8.4 min.", "BoltzTraP2, band interpolation and Boltzmann transport, 3 runs (14 atoms, 16 bands): from 7 s (82 irreducible k-points) to 8 s (614 irreducible k-points) on 4 vCPUs (AMD EPYC), summing to 22 s.", "Together these used 2.3 vCPU-hours."]}}